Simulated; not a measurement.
{"formula": "Sc2PdAl3", "space_group": "R-3m", "property": "electric field gradients and quadrupole couplings", "method": {"name": "r²SCAN", "program": "our DFT code", "known_error": "In our tests on 74 crystals, 83 quadrupole couplings of various elements lay typically 10% from the measured ones, and within 25% four times in five, though small ones can be far off."}, "notes": ["The gradients are for atoms at rest. Vzz is the tensor's principal value of largest size. A coupling is the size of eQVzz/h, for the isotope's tabulated quadrupole moment Q (Stone, IAEA, INDC(NDS)-0833, 2021).", "The gradient at Pd is what is left of large parts that cancel. In our repeats of gradients over 0.3 × 10²¹ V/m² that passed our other checks, our DFT code's and VASP's sizes differed by over a quarter at 3 of 36 sites of Pd and 12 of 55 of Pt."], "caution": "Some of these results are doubtful; see the notes after them.", "values": {"sites": {"Sc": {"Vzz_1e21_V_per_m2": 0.61, "asymmetry": 0.0, "isotope": "45Sc", "quadrupole_coupling_size_MHz": 3.22, "highest_NQR_line_MHz": 0.69}, "Pd": {"Vzz_1e21_V_per_m2": 2.57, "asymmetry": 0.0, "isotope": "105Pd", "quadrupole_coupling_size_MHz": 41.0, "highest_NQR_line_MHz": 12.3}, "Al": {"Vzz_1e21_V_per_m2": -0.95, "asymmetry": 0.77, "Vzz_axis": "along c", "isotope": "27Al", "quadrupole_coupling_size_MHz": 3.36, "highest_NQR_line_MHz": 0.924}}}, "structure": {"cell": {"a": 5.351, "c": 12.672}, "sites": [["Sc", "6c", 0, 0, 0.3752], ["Pd", "3a", 0, 0, 0], ["Al", "9d", 0.5, 0, 0.5]], "relaxed_in": "r²SCAN", "starting_structure": "a calculated one from the Alexandria database"}, "ground_state": {"method": "r²SCAN", "program": "our DFT code", "energy_above_hull_meV_per_atom": 0, "magnetic_order": "none"}, "notes_on_the_results": {"notes": ["By Löwdin's projections, Al's p orbital along the axis of Vzz holds 0.98 electrons, and the two across it 0.80 each on average. These counts move charge from anions to cations, so they compare only between sites with like neighbours, and to about 0.03 electron. In our tests an imbalance of under 0.2 electron followed the gradient poorly.", "At Sc and Pd, a coarser mesh of k-points may change the gradient by up to a quarter, or by 0.04 × 10²¹ V/m² where it is small."]}, "run_times": {"this_property": ["Our DFT code, r²SCAN single point with electric field gradients (6 atoms, 16×16×16 k-mesh): 9 s on 16 vCPUs (AMD EPYC).", "Our DFT code, r²SCAN single point with electric field gradients (6 atoms, 12×12×12 k-mesh): 8 s on 4 vCPUs (AMD EPYC).", "Our DFT code, r²SCAN single point (6 atoms, 1,024 k-points): 11 s on 4 vCPUs (AMD EPYC).", "Together these used 3.7 vCPU-minutes."]}}